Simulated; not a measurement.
{"formula": "ZnSnP2", "space_group": "I-42d", "property": "point defect", "of": {"defect": "interstitial H"}, "method": {"name": "r²SCAN supercell at one k-point, searched from several starting structures in PBEsol, corrected for its size, and set against HSE06's band edges", "program": "VASP 6.6.1, with our DFT code for the band edges and the permittivity, and pydefect 0.10.1 for the correction", "known_error": "This sort of defect wasn't checked systematically, but donors' levels deeper than 0.1 eV were 0.4 eV from measured ones on average, and anion vacancies' 0.6 eV; formation energies were 0.5 eV off for Schottky and Frenkel pairs, nearly all in halides, and a like calculation of neutral oxygen vacancies was 0.8 eV off."}, "notes": ["Charges from +1 to −1 were calculated, in a supercell of 48 atoms whose images lie 10.6 Å apart. There, at one mean-value k-point, away from Γ, VASP relaxed nine defect structures with PBEsol, and then, with r²SCAN, the best at each charge that the defect held. A relaxation stops, often at its first step in the second functional, once it is predicted to gain under 4 meV more in the first or 8 meV in the second, and that gain is counted. One that runs out of steps may have up to 50 meV left. The size correction (after Kumagai and Oba) uses a static permittivity of 12.7 to 13.0 by axis.", "H₂ is taken as no richer than at 1000 K and 1 bar, and all else is at 0 K.", "Only its likeliest places were calculated, so a lower one may have been missed. Only the nearest neighbours are listed, so longer bonds may be left out.", "The remaining notes are on the crystal's structure and ground state.", "The gap in r²SCAN is typically 20 to 30% too narrow, by our tests."], "structure": {"cell": {"a": 5.65, "c": 11.325}, "sites": [["Zn", "4a", 0, 0, 0], ["Sn", "4b", 0, 0, 0.5], ["P", "8d", 0.2283, 0.25, 0.125]], "relaxed_in": "r²SCAN", "starting_structure": "a calculated one from the Materials Project"}, "values": {"host_band_gap_eV": 1.67, "stable_charges": [1, -1], "transition_levels": [{"charges": "+1/-1", "above_valence_band_eV": 1.14, "below_conduction_band_eV": 0.54}], "formation_energy_with_fermi_level_at_valence_band_top_eV": {"+1": 0.76, "0": 2.27, "-1": 3.03}, "formation_energy_with_fermi_level_in_mid_gap_eV": 1.6, "growth_for_these_energies": {"favours_the_defect": "most", "chemical_potentials_from_elements_at_0_K_eV": {"H": -0.71}, "in_equilibrium_with": ["H₂ gas at 1000 K and 1 bar"]}, "capture_of_a_carrier": {"charge_before": 0, "captures": "electron", "zero_phonon_line_eV": 0.92, "relaxation_energy_eV": 0.4, "mean_phonon_energy_meV": 83, "huang_rhys_factor": null, "classical_barrier_to_nonradiative_capture_eV": 0.17, "emission_peak_if_radiative_eV": 0.52, "emission_width_at_300_K_eV": 0.44}}, "ground_state": {"method": "r²SCAN", "program": "our DFT code", "energy_above_hull_meV_per_atom": 0, "magnetic_order": "none"}, "notes_on_the_results": {"notes": ["Aligned by the mean electrostatic potential, HSE06's valence-band top lies 0.28 eV below r²SCAN's, and its conduction-band bottom 0.14 eV above r²SCAN's, whose gap is 1.25 eV with the supercell's settings. These values leave out spin–orbit coupling, which narrows the ground state's gap by 0.02 eV. Unless it is said below, a deep level stays put while those edges move, so its depth changes by that edge's shift.", "The level (+1/−1) takes more than one electron at once (negative U), and there the charge 0 lies 0.38 eV higher.", "At a charge of +1, it has 1 P at 1.42 Å. At a charge of −1, it has 1 P at 1.42 Å, and one P atom has moved 0.7 Å towards it.", "At a charge of 0 the defect can capture an electron from the conduction-band bottom, which frees 0.92 eV. The atoms then move, by 3.4 amu^½ Å in mass-weighted distance, and give 0.40 eV to phonons, so the emission peaks at 0.52 eV. Of that relaxation, 0.05 eV is the correction for the cell's size, mostly for the ions' polarisation beyond it. The motion and its forces are only those within the cell. By the forces that set off that motion, the phonons' mean energy is 83 meV, and so the Huang–Rhys factor is 4.8. That makes the band 0.43 eV wide at half its height in the cold, and 0.44 eV at 300 K. The two states' parabolas cross 0.17 eV up, which is the classical barrier to capture without light. Any error in HSE06's gap passes into these energies. This capture is at the level (0/−1), 0.76 eV above the valence-band top and 0.92 eV below the conduction-band bottom. That isn't among the levels above, since the state at a charge of 0 misses being stable by 0.38 eV where it comes nearest. In that state, with one unpaired electron and 40% of the atoms' spin on one Sn, it has 1 P at 1.42 Å. Stiff modes rule the phonons' mean energy, and far softer ones the atoms' motion, so that Huang–Rhys factor can't be trusted. In our tests in GaN, this method's emission peaks were 0.15 to 0.9 eV too low.", "H is bonded at −1 as it is at +1, so it isn't a hydride there, and the two electrons are on the host."]}, "run_times": {"this_property": ["Our DFT code, r²SCAN single point (8 atoms, 75 k-points): 4 s on 4 vCPUs (AMD EPYC 9R45).", "Our DFT code, HSE06 single point with band energies (8 atoms, 75 k-points, bands at 2 k-points): 29 s on 16 vCPUs (AMD EPYC).", "Our DFT code, r²SCAN single point with band energies (8 atoms, 5×5×5 k-mesh, bands at 4 k-points): 10 s on 4 vCPUs (AMD EPYC).", "Our DFT code, r²SCAN DFPT Γ-point phonons, permittivity and Born charges with their ground state (8 atoms, 147 k-points, 8×8×8 k-mesh for the density and further k-points of its own for the field's response): 30 s on 16 vCPUs (AMD EPYC).", "pydefect, finite-size charge corrections, 11 runs: 2 to 3 s each on 4 vCPUs, summing to 24 s.", "Its runs, timed or not, include those on the perfect crystal, and any on an element, but not those behind its hull of competing phases."]}}